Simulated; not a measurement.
{"formula": "RbCeMnTe3", "space_group": "Cmcm", "property": "refractive index and optical absorption", "method": {"name": "r²SCAN+rVV10 by independent particles, moved to HSE06's gap, without excitons, local fields, phonons or spin–orbit coupling", "program": "dft", "known_error": "We have no test on magnets, and in our tests on 54 other crystals with direct gaps over 1.2 eV, it missed the refractive index measured below the gap by 3% on average."}, "notes": ["Spin–orbit coupling, which is left out, splits a partly filled f shell, and may change the gap and this spectrum markedly.", "The onsets share the error of HSE06's gap. In our tests on 44 magnetic insulators of 3d metals, HSE06 missed the measured gap, mostly an edge of absorption, by 0.7 eV on average, and was usually too wide.", "The remaining notes are on the crystal's structure and ground state.", "r²SCAN leaves the 4f electron of trivalent Ce at the Fermi level, which can make an insulator a metal. A partly filled 4f shell has several states in r²SCAN, and a calculation can end in one that is up to 0.1 eV per atom above the lowest.", "r²SCAN+rVV10 can choose the wrong magnetic order, or give one to a crystal that really has none."], "caution": "Some of these results are doubtful; see the notes after them.", "values": {"refractive_index_at_long_wavelengths": 2.32, "electronic_permittivity": 5.37, "refractive_index_at_589_nm": 2.46, "refractive_index_at_589_nm_by_polarisation": {"along a": 2.52, "along b": 2.33, "along c": 2.54}, "birefringence_at_long_wavelengths": 0.156, "birefringence_at_589_nm": 0.212, "abbe_number": null, "onset_of_direct_absorption_at_1_per_μm_eV": 2.48, "onset_above_band_gap_eV": 0.13, "onset_of_direct_absorption_at_10_per_μm_eV": 3.61, "direct_absorption_at_589_nm_per_μm": 0, "efficiency_of_an_ideal_solar_cell_0.5_μm_thick_by_direct_absorption_percent": 6.3}, "structure": {"cell": {"a": 4.562, "b": 15.774, "c": 12.108}, "sites": [["Rb", "4c", 0, 0.2546, 0.25], ["Ce", "4a", 0, 0, 0], ["Mn", "4c", 0, 0.5381, 0.25], ["Te", "4c", 0, 0.9362, 0.25], ["Te", "8f", 0, 0.3672, 0.5642]], "relaxed_in": "r²SCAN+rVV10", "starting_structure": "a calculated one from the Open Quantum Materials Database"}, "ground_state": {"method": "r²SCAN+rVV10", "program": "dft", "energy_above_hull_meV_per_atom": 5, "magnetic_order": "antiferromagnetic"}, "notes_on_the_results": {"notes": ["Every transition is moved up by 1.50 eV, which makes the least direct gap 2.48 eV, as in HSE06. The band gap in HSE06 is 2.35 eV, and without phonons nothing is absorbed between the two.", "The transition across r²SCAN+rVV10's least direct gap is forbidden or nearly so: its Kane energy 2|p|²/m is under 0.01 eV. The first transition at that point whose mean Kane energy is 1 eV or more lies 2.29 eV higher.", "Some polarisation reaches 1 per μm at 2.48 eV, but from 2.99 to 3.21 eV none does, and only at 3.37 eV do they all. By axis, it is first reached at 2.48 eV along a, 3.36 eV along b and 2.80 eV along c. In between, the strongest absorption falls back to 0.24 per μm, at 2.60 eV.", "Up to 9 eV, the mean ε₂, smoothed by 0.1 eV, has peaks of 6.9 at 4.6 eV, 6.1 at 5.5 eV, 8.0 at 6.8 eV and 7.3 at 8.2 eV.", "The mean index rises by 0.1053 from 656 to 486 nm, for an Abbe number of 13.9, which doesn't count, since the crystal absorbs at or near those wavelengths.", "Sunlight (AM1.5G) offers 8.2 mA/cm² above the band gap of 2.35 eV, of which a film 500 nm thick on a mirror, with no reflection at its front, absorbs 3.4 by direct transitions. With only the radiative loss of a perfect absorber with that gap, a film's efficiency would be 6.3%. That is as uncertain as the absorption near the edge.", "The shift exceeds the gap that it corrects, so the strength of the absorption near the edge is uncertain. Where that absorption is strong, the index is uncertain too, even at long wavelengths. In a magnet one shift for all transitions is crude, and those within an ion's own shell, which colour many such crystals, are missing. If p, d or f levels of Te form a band edge, spin–orbit coupling mixes them, which can brighten a weak or forbidden transition, though not one that parity forbids, and can shrink the spread between polarisations. r²SCAN+rVV10 misplaces the f levels of Ce, so the transitions from or to them are unreliable.", "A weaker band lies below the main absorption, and the onset at 1 per μm may be either's.", "The remaining notes are on the crystal's structure and ground state.", "Beside the open 4f shell of trivalent Ce, the gap in r²SCAN+rVV10 usually opens at the 4f levels, and one of this size was typically a third of HSE06's in our tests."]}, "run_times": {"this_property": ["HSE06 single point with band energies (24 atoms, 8 k-points, bands at 6 k-points, spin-polarised): 43 min on 32 vCPUs (Intel Xeon).", "r²SCAN+rVV10 single point with independent-particle optics, 2 runs (24 atoms, 48 k-points, spin-polarised): 15 min (1 k-point for the optics, 109 empty bands) and 3.1 h (215 empty bands, k·p interpolation between the k-points) on 16 vCPUs (Intel Xeon).", "Together these used 77 vCPU-hours."]}}